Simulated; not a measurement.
{"title": "On LiF(100), CF₃COOH hands one CF₃COO to one Li atom, and leaves with one of the surface's halogen atoms", "sort": "barrier of a ligand exchange", "process": "A model of a step in thermal atomic layer etching. Materials and reagents are varied systematically, so this pair needn't be a known or workable etch.", "equation": "F* + CF₃COOH → CF₃COO* + HF", "notation": "A star marks what is bound to the surface. Each gas is the one written molecule, though some would condense or form dimers, as those of Al and Ga do strongly.", "surface": "LiF(100). The reacting atom is one of the top Li atoms, chosen for its low coordination. It starts with 5 F as neighbours, of which no F is terminal. Only paths that hand the ligand to that atom were searched.", "series": [{"series": "On fluorides and fluorinated surfaces, CF₃COOH hands one CF₃COO to a metal atom, and leaves with one of the surface's halogen atoms", "what_changes": "the surface", "here": "LiF(100)"}, {"series": "On LiF(100), HL hands one L to one Li atom, and leaves with one of the surface's halogen atoms", "what_changes": "the ligand L", "here": "CF₃COO"}], "method": {"slab": "The slab was cut from the crystal, at r²SCAN+rVV10's lattice, as a stoichiometric and nonpolar one whose ending the learned potential PET-MAD chose. Both its sides were relaxed in r²SCAN+rVV10 before its lowest atoms were held. For this record DFT relaxed all but the 60 held atoms of the slab's 150 (Li₇₅F₇₅), in a periodic cell of 11.58 by 11.58 Å at 118° (1.18 nm²) that is 25 Å high.", "dft": "Plane-wave PAW DFT, with a cutoff of 570 eV (around which the plane waves fade out), the Γ point alone, Gaussian smearing of 0.02 eV and a dipole correction. Each gas is one molecule in a box, at the same cutoff. Structures were converged on r²SCAN+rVV10's own forces, to 0.03 eV/Å unless a doubt says otherwise, by our optimiser, in which a learned potential only chooses the next point. Each energy is then a single point with a search for lower electronic states, magnetic ones included. The values in HSE06-D3(BJ), rev-vdW-DF2, RPBE and ωB97M-V are such single points on r²SCAN+rVV10's structures, and not those methods' own minima or saddles. RPBE has no dispersion term, so can put a state that dispersion binds, as it does a large adsorbed molecule, far too high.", "search": "Paths were searched with the potential PET-MAD (PET-MAD-S 1.6, learned from r²SCAN without spin), with D3(BJ) added. From 32 choices of reacting atoms it relaxed 240 poses with the bonds half made, tried to climb from 48 of them to saddles, and drove the bonds from 30 other starts, and found 16 paths, repeats included. The choices were of these sorts: H goes to a bridging F of the same Li atom; H goes to a bridging F that isn't bonded to that Li atom. 2 of the lowest paths were then tried in the DFT run that was kept. The record gives one that runs downhill from the gas if there is one, and otherwise the lowest, preferring those without side reactions. A lower path, or another reaction altogether, may exist. Any barrier between the gas and the path's start wasn't searched for in DFT. Where a path's products lie above its saddle, it was ranked mostly by their energy in the potential. The potential also searched for deeper bound states, from about 30 starts in which the ligand had already passed. By the potential, none was deep enough for its rise to the products to exceed the path's largest.", "zero_point_terms": "They are harmonic, from the vibrations of 20 atoms at and around the reacting bonds, with all the others held.", "warnings": "The optimiser's points go through the program's interface for dynamics, which can warn of a trajectory's energy whenever the search jumps to an unrelated structure. A real change of electronic state at a given structure shows against its single point, and is then listed as a doubt."}, "known_errors": ["This sort missed our check against the temperatures at which chlorosilanes begin to exchange Cl for F on fluoride powders, which tests only an order. Over 14 cases, the path's highest point over the free reagent in r²SCAN+rVV10 put 16 of 22 like pairs (73%) in the measured order, where the mark was 75% and chance gives 50%. No other reagent or sort of surface was tested. Si(CH₃)₄, which doesn't react, lay above SiCl₄ on 5 of the 5 fluorides that have both values, where the mark was 5 of 6. No single step's measured barrier was found.", "A search with twice the effort and another seed led DFT to a highest saddle or a product over 0.1 eV lower in 8 of 28 repeated cases (by up to 1.19 eV), and to another sort of outcome in 3. On bare oxides alone, it found a lower one in 4 of 7. A finer k-mesh changed 14 cases' energies by 0.003 eV on average (0.4% of their mean size), and by at most 0.01.", "Molecules and crystals passed our check of the changes between like cases, against measured or tabulated enthalpies, which include the vibrations that these energies lack. r²SCAN+rVV10's mean errors, with their shares of the enthalpies' mean size, were 0.17 eV (5%) for 19 sublimations of halides, 0.10 eV (9%) for 13 gaseous dimers and adducts, 0.31 eV (33%) for 9 gas reactions that each exchange two to four F for Cl (half of it from InF₃ alone) and 0.33 eV (35%) for 4 reactions that form gaseous acetylacetonates. In the first two groups its values mostly lie above the enthalpies. On r²SCAN+rVV10's structures the four shares were 4, 8, 50 and 52% in HSE06-D3(BJ); 11, 10, 39 and 46% in rev-vdW-DF2; 43, 42, 41 and 53% in RPBE; 4, 5, 35 and 24% in ωB97M-V.", "Energies are electronic ones, extrapolated to no smearing, with no zero-point, thermal or entropy terms and no spin–orbit coupling. They hold for this slab and coverage, and the slab's size wasn't varied for this case."], "doubts": ["Some of these results are doubtful; see the notes after them."], "reacting_bonds": {"site_and_mechanism": "H goes to a bridging F that isn't bonded to that Li atom", "bonds_to_form": ["O158–Li52", "H151–F128"], "bonds_to_break": ["H151–O152"]}, "outcome": "No saddle was found. The atoms were dragged into the product's bonding, and fell out of it when they were let go. So as far as it was followed, the step needs only the rise to the products apart. The rest of the way to the gas wasn't calculated.", "values": [{"quantity": "rise with no saddle", "definition": "The energy of the products apart less that of the path's start. r²SCAN+rVV10 found no saddle on the way. The other methods didn't test for one.", "eV": {"r²SCAN+rVV10": 0.97, "HSE06-D3(BJ)": 0.92, "rev-vdW-DF2": 0.95, "RPBE": 0.93, "ωB97M-V": 0.89}, "agreement": "The slab's 4 methods with dispersion span 0.08 eV, or 8% of r²SCAN+rVV10's value.", "zero_point_term_to_add_eV": {"r²SCAN+rVV10": -0.11}}, {"quantity": "adsorption energy", "definition": "The energy of the path's start less that of the reactants apart. It's negative where the gas binds, before it reacts. Only places near the reacting sites were searched.", "eV": {"r²SCAN+rVV10": -0.72, "HSE06-D3(BJ)": -0.74, "rev-vdW-DF2": -0.61, "RPBE": -0.21, "ωB97M-V": -0.64}, "agreement": "The slab's 4 methods with dispersion agree on the sign, and span 0.13 eV, or 18% of r²SCAN+rVV10's value. RPBE, without dispersion, has the same sign as r²SCAN+rVV10.", "zero_point_term_to_add_eV": {"r²SCAN+rVV10": 0.03}}, {"quantity": "reaction energy", "definition": "The energy of the products apart less that of the reactants apart. It's negative where the step releases energy. The surface after was relaxed from this path's end, and may not be in its lowest form.", "eV": {"r²SCAN+rVV10": 0.26, "HSE06-D3(BJ)": 0.19, "rev-vdW-DF2": 0.34, "RPBE": 0.72, "ωB97M-V": 0.26}, "agreement": "The slab's 4 methods with dispersion agree on the sign, and span 0.15 eV, or 58% of r²SCAN+rVV10's value. RPBE, without dispersion, has the same sign as r²SCAN+rVV10.", "zero_point_term_to_add_eV": {"r²SCAN+rVV10": -0.08}}], "notes": ["Once the gas had left, the ligand moved to another atom, from Li52 to Li61, Li62, Li65 and Li71.", "The first search's path had its top at +0.12 eV from the reactants apart in r²SCAN+rVV10, and a saddle at which none of the step's bonds was clearly changing. So the search was repeated from another seed. This record gives the second path. The first's reaction energy is +0.26 eV."], "states": {"about": "All of these are r²SCAN+rVV10's, unless a key names another method. An atom's number is its place in the cell, and a bonded neighbour is any atom within about 1.3 times the sum of the covalent radii, which at a saddle can be a mere contact. Energies count from the surface before the step, with any arriving gas far away. Stiff vibrations are the harmonic ones above 1300 cm⁻¹, of the atoms around the reacting bonds alone. A slab's gap and edges are those of the whole thin slab at its k-points, surface states and underside included, so they aren't the material's own. Where a molecule has no bound empty level, its LUMO is a state of its box. The dipole is the whole cell's, and is positive where its positive end is on top.", "in_order": [{"state": "the surface before the step", "is": "a minimum", "bonded_neighbours_Å": {"Li52": "F110 1.95, F129 1.99, F124 1.99, F122 1.99, F123 1.99", "F128": "Li61 1.98, Li62 1.99, Li65 1.99, Li71 1.99, Li63 2.00"}, "bader_charges_e": {"Li52": 0.92, "F128": -0.91}, "gap_eV": {"r²SCAN+rVV10": 7.77, "HSE06-D3(BJ)": 8.75}, "band_edges_from_the_vacuum_eV": {"r²SCAN+rVV10": {"highest_filled": -8.18, "lowest_empty": -0.41}, "HSE06-D3(BJ)": {"highest_filled": -9.27, "lowest_empty": -0.53}}, "dipole_e_Å": -0.02}, {"state": "the arriving gas", "is": "a molecule of C₂HO₂F₃", "lengths_Å": {"H151–O152": 0.97}, "stiff_vibrations_per_cm": [1405, 1850, 3724], "bonded_neighbours_Å": {"H151": "O152 0.97", "O152": "H151 0.97, C153 1.34", "O158": "C153 1.19"}, "bader_charges_e": {"H151": 0.61, "O152": -1.14, "O158": -1.18}, "homo_lumo_gap_eV": {"r²SCAN+rVV10": 5.75, "HSE06-D3(BJ)": 7.22}}, {"state": "the path's start", "is": "a minimum", "energy_eV": -0.72, "lengths_Å": {"O158–Li52": 3.55, "H151–F128": 1.48, "H151–O152": 1.02}, "stiff_vibrations_per_cm": [1354, 1501, 1794, 2825], "bonded_neighbours_Å": {"Li52": "F110 1.97, F124 1.98, F122 1.98, F123 1.99, F129 2.00", "F128": "Li71 2.02, Li61 2.05, Li65 2.10, Li63 2.15, Li62 2.16", "H151": "O152 1.02", "O152": "H151 1.02, C153 1.31", "O158": "C153 1.21, Li62 2.08"}, "bader_charges_e": {"Li52": 0.92, "F128": -0.88, "H151": 0.66, "O152": -1.21, "O158": -1.23, "sum over the atoms from the gas": -0.06}, "gap_eV": {"r²SCAN+rVV10": 5.85, "HSE06-D3(BJ)": 7.32}, "dipole_e_Å": -0.37, "other_bonds_since_the_reactants": "Li62–O158 formed"}, {"state": "the path's end", "is": "no minimum, but the point to which the atoms were dragged", "energy_eV": -0.12, "lengths_Å": {"O158–Li52": 2.15, "H151–F128": 1.11, "H151–O152": 1.28}, "other_bonds_since_the_reactants": "Li62–O158 formed, and Li52–F110 and Li63–F128 parted"}, {"state": "the surface after the step", "is": "a minimum", "lengths_Å": {"O158–Li52": 3.86}, "stiff_vibrations_per_cm": [1409, 1734], "bonded_neighbours_Å": {"Li52": "F110 1.97, F122 1.97, F124 1.97, F129 2.00, F123 2.00", "O152": "C153 1.28, Li71 2.05, Li65 2.18, Li61 2.18, Li62 2.27", "O158": "C153 1.22, Li62 2.07"}, "bader_charges_e": {"Li52": 0.92, "O152": -1.35, "O158": -1.23}, "gap_eV": {"r²SCAN+rVV10": 5.72, "HSE06-D3(BJ)": 7.19}, "band_edges_from_the_vacuum_eV": {"r²SCAN+rVV10": {"highest_filled": -7.57, "lowest_empty": -1.84}, "HSE06-D3(BJ)": {"highest_filled": -8.54, "lowest_empty": -1.35}}, "dipole_e_Å": -0.46, "other_bonds_since_the_reactants": "Li61–O152, Li62–O152, Li62–C153, Li62–O158, Li65–O152, Li71–O152 and Li71–F156 formed"}, {"state": "the leaving gas", "is": "a molecule of HF", "lengths_Å": {"H151–F128": 0.92}, "stiff_vibrations_per_cm": [4093], "bonded_neighbours_Å": {"F128": "H151 0.92", "H151": "F128 0.92"}, "bader_charges_e": {"F128": -0.72, "H151": 0.72}, "homo_lumo_gap_eV": {"r²SCAN+rVV10": 9.74, "HSE06-D3(BJ)": 10.74}}]}, "structures": {"about": "Positions in Å of the reacting groups and the atoms that hold them, with the vacuum along +z. The minima and saddles are r²SCAN+rVV10's. The slab is periodic in its plane, so two bonded atoms may be printed a cell apart.", "the path's start": "Li52 5.81 5.79 13.94; Li61 2.42 7.89 13.92; Li62 3.18 5.07 14.12; Li63 1.38 6.13 11.97; Li65 0.29 4.35 13.90; Li71 -0.40 7.20 13.91; F110 5.80 5.80 11.98; F122 6.82 7.50 13.99; F123 4.81 4.07 13.94; F124 7.51 4.77 13.99; F128 1.32 6.17 14.12; F129 4.09 6.83 13.98; H151 1.18 5.89 15.57; O152 1.10 5.59 16.54; C153 2.23 5.03 16.88; C154 2.18 4.49 18.33; F155 1.26 3.52 18.41; F156 1.83 5.46 19.18; F157 3.35 4.00 18.69; O158 3.21 4.90 16.19", "the surface after the step": "Li52 5.81 5.80 13.94; Li61 2.45 7.93 13.92; Li62 3.22 5.04 14.13; Li63 1.37 6.12 11.91; Li65 0.26 4.32 13.91; Li71 -0.43 7.21 14.03; F110 5.79 5.79 11.97; F122 6.82 7.50 13.98; F123 4.81 4.07 13.97; F124 7.49 4.77 13.98; F129 4.11 6.85 13.96; O152 1.28 6.17 14.45; C153 1.58 5.91 15.67; C154 0.46 6.21 16.70; F155 -0.26 5.09 16.90; F156 -0.40 7.15 16.24; F157 0.93 6.62 17.87; O158 2.62 5.41 16.08"}, "notes_on_the_results": {"doubts": ["Another proposed path, which might be lower, came to nothing in DFT. It reacted in another way first.", "The path was followed only to where the leaving halogen is still bonded to the surface, so a saddle may follow, and the rise may be larger.", "In the path's start, from which the rise with no saddle counts, the gas is bonded to Li62 and not to the reacting site. It binds there by 0.72 eV in r²SCAN+rVV10, so much of that value may be its release, and not the reaction's own barrier."]}, "run_times": ["search for a molecule's low forms with the learned potential OrbMol-v2, 2 runs (2 to 8 atoms): 16 to 22 s each on 8 vCPUs (AMD EPYC).", "search for the step's paths with the learned potential PET-MAD and D3(BJ), 2 runs (158 atoms): 7,049 to 7,929 s each on 16 vCPUs (AMD EPYC, Intel Xeon).", "r²SCAN+rVV10 relaxation, with the learned potential PET-MAD choosing the steps, 13 runs (150 to 158 atoms): 24 to 277 s each on 16 vCPUs (AMD EPYC, Intel Xeon, Intel Xeon 6975P-C).", "r²SCAN+rVV10 single point, with a search for lower electronic states, 20 runs (150 to 158 atoms): 33 to 180 s each on 16 vCPUs (AMD EPYC, AMD EPYC 9755, Intel Xeon, Intel Xeon 6975P-C, Intel Xeon Platinum 8259CL).", "r²SCAN+rVV10 relaxation of a molecule in the DFT code, with the learned potential PET-MAD choosing the steps, 4 runs (2 to 8 atoms): 12 to 24 s each on 8 vCPUs (AMD EPYC, AMD EPYC 9755).", "r²SCAN+rVV10 single point of a molecule in the DFT code, with a search for lower electronic states, 6 runs (2 to 8 atoms): 14 to 38 s each on 8 vCPUs (AMD EPYC, AMD EPYC 9755).", "r²SCAN+rVV10 search for saddles and their ends in the DFT code, with the learned potential PET-MAD choosing the steps, 2 runs (158 atoms): 1,644 to 3,105 s each on 16 vCPUs (AMD EPYC).", "rev-vdW-DF2 single point of a molecule in the DFT code, with a search for lower electronic states, 5 runs (2 to 8 atoms): 14 to 27 s each on 8 vCPUs (AMD EPYC, AMD EPYC 9755, Intel Xeon).", "RPBE single point of a molecule in the DFT code, with a search for lower electronic states, 5 runs (2 to 8 atoms): 8 to 14 s each on 8 vCPUs (AMD EPYC).", "HSE06-D3(BJ) single point of a molecule in the DFT code, with a search for lower electronic states, 4 runs (2 to 8 atoms): 13 to 32 s each on 8 vCPUs (AMD EPYC, AMD EPYC 9755, Intel Xeon).", "ωB97M-V single point of a molecule in the DFT code, with a search for lower electronic states, 4 runs (2 to 8 atoms): 36 to 66 s each on 8 vCPUs (AMD EPYC, AMD EPYC 9755).", "rev-vdW-DF2 single point, with a search for lower electronic states, 3 runs (150 to 156 atoms): 28 to 76 s each on 16 vCPUs (AMD EPYC, AMD EPYC 9755).", "RPBE single point, with a search for lower electronic states, 3 runs (150 to 156 atoms): 17 to 50 s each on 16 vCPUs (AMD EPYC, AMD EPYC 9755).", "HSE06-D3(BJ) single point, with a search for lower electronic states, 2 runs (150 to 156 atoms): 14 to 15 s each on one H100.", "ωB97M-V single point, with a search for lower electronic states, 2 runs (150 to 156 atoms): 19 to 29 s each on one H100.", "rev-vdW-DF2 single points on 4 structures in the DFT code, with a search for lower electronic states (158 atoms): 225 s on 16 vCPUs (Intel Xeon).", "RPBE single points on 4 structures in the DFT code, with a search for lower electronic states (158 atoms): 202 s on 16 vCPUs (Intel Xeon).", "HSE06-D3(BJ) single points on 4 structures in the DFT code, with a search for lower electronic states (158 atoms): 55 s on one H100.", "ωB97M-V single points on 4 structures in the DFT code, with a search for lower electronic states (158 atoms): 93 s on one H100.", "r²SCAN+rVV10 force constants by finite differences in the DFT code, 8 runs (150 to 158 atoms): 206 to 1,591 s each on 16 vCPUs (AMD EPYC, AMD EPYC 9755, Intel Xeon, Intel Xeon 6975P-C).", "r²SCAN+rVV10 force constants by finite differences in the DFT code, 4 runs (2 to 8 atoms): 39 to 210 s each on 8 vCPUs (AMD EPYC, AMD EPYC 9755).", "rev-vdW-DF2 single points on 2 structures in the DFT code, with a search for lower electronic states (158 atoms): 127 s on 16 vCPUs (AMD EPYC 9755).", "RPBE single points on 2 structures in the DFT code, with a search for lower electronic states (158 atoms): 80 s on 16 vCPUs (AMD EPYC 9755).", "HSE06-D3(BJ) single points on 2 structures in the DFT code, with a search for lower electronic states (158 atoms): 26 s on one H100.", "ωB97M-V single points on 2 structures in the DFT code, with a search for lower electronic states (158 atoms): 44 s on one H100.", "search for bound states with the learned potential PET-MAD and D3(BJ) (158 atoms): 404 s on 16 vCPUs (AMD EPYC).", "HSE06-D3(BJ) single point, with a search for lower electronic states (150 atoms): 21 s on one H200.", "ωB97M-V single point, with a search for lower electronic states (150 atoms): 25 s on one H200.", "search for low forms with the learned potential PET-MAD and D3(BJ) (156 atoms): 1,423 s on 16 vCPUs (AMD EPYC).", "r²SCAN+rVV10 relaxation of a molecule in the DFT code, with the learned potential OrbMol-v2 choosing the steps, 2 runs (2 to 8 atoms): 12 to 20 s each on 16 vCPUs (AMD EPYC).", "HSE06-D3(BJ) single point of a molecule in the DFT code, with a search for lower electronic states (8 atoms): 15 s on one H200.", "ωB97M-V single point of a molecule in the DFT code, with a search for lower electronic states (8 atoms): 19 s on one H200."]}